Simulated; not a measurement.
{"formula": "Mn2VGe", "space_group": "Fm-3m", "property": "Bader charges", "method": {"name": "r²SCAN, with Bader's analysis of the density", "program": "our DFT code", "known_error": "In our tests on over 100 crystals, our DFT code's and VASP's mean charges of an element differed by 0.01 e in the median, and by about 0.3 e at most, in perchlorates, where our DFT code's match a calculation with all the electrons."}, "notes": ["A Bader charge is not an oxidation state: in a salt it's usually smaller, and in an alloy it also counts how the atoms share the space.", "Our own script averages the atoms' charges, and gives any maximum of the density on a bond between two like atoms of a non-metal or metalloid to those atoms.", "Electrons between the atoms, as in an electride, count as an atom's unless the density has a maximum there.", "The remaining notes are on the crystal's structure and ground state.", "r²SCAN can give a metal moments that are too large, or that the real one lacks, and can choose the wrong order.", "r²SCAN's large moments on Mn made several metals' volumes over 5% too large in our tests."], "structure": {"cell": {"a": 6.057}, "sites": [["Mn", "8c", 0.25, 0.25, 0.25], ["V", "4a", 0, 0, 0], ["Ge", "4b", 0.5, 0.5, 0.5]], "relaxed_in": "r²SCAN", "starting_structure": "a calculated one from the Materials Project"}, "values": {"mean_charges_e": {"Mn": 0.19, "V": 0.61, "Ge": -0.99}, "mean_basin_volumes_Å3": {"Mn": 12.7, "V": 12.0, "Ge": 18.3}}, "ground_state": {"method": "r²SCAN", "program": "our DFT code", "energy_above_hull_meV_per_atom": 0, "magnetic_order": "ferrimagnetic"}, "run_times": {"this_property": ["Our DFT code, r²SCAN single point with Bader charges (4 atoms, 16×16×16 k-mesh, spin-polarised): 44 s on 4 vCPUs (AMD EPYC)."]}}